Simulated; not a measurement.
{"formula": "KSb2O4(PO4)", "space_group": "C2/c", "property": "Mössbauer parameters", "of": {"nucleus": "121Sb"}, "method": {"name": "r²SCAN", "program": "dft", "known_error": "In our tests its isomer shifts missed 16 measured ones by 0.5 mm/s on average, and its quadrupole couplings missed 83 measured ones of various elements, three of them Sb's, by 10% in the median."}, "notes": ["The parameters are for atoms at rest. Velocities are for the γ ray of 37.13 keV. The coupling is eQVzz, for the ground level's tabulated quadrupole moment Q of −543 mb (Stone, IAEA, INDC(NDS)-0833, 2021). A site's number counts its element's sites in the structure's order.", "The isomer shift is against InSb, from the density at the nucleus by a straight line that is fitted to the measured shifts of 16 sites. In our tests that line put InSb itself at +0.47 mm/s, and not at zero. How well it ranks similar crystals hasn't been tested.", "Spin–orbit coupling is left out, which can move the gradients at and beside Sb. In our tests it moved some heavy elements' by next to nothing, and Bi's in Bi₂Se₃ by over half.", "The remaining notes are on the crystal's structure and ground state.", "The gap in r²SCAN is typically 20 to 30% too narrow, by our tests."], "structure": {"cell": {"a": 12.338, "b": 7.111, "c": 15.078, "beta": 95.81}, "sites": [["K", "8f", 0.0282, 0.1209, 0.3843], ["Sb", "8f", 0.1768, 0.3686, 0.9369], ["Sb", "8f", 0.2483, 0.3729, 0.2533], ["P", "8f", 0.1011, 0.3871, 0.606], ["O", "8f", 0.0149, 0.3672, 0.9381], ["O", "8f", 0.1111, 0.4497, 0.1736], ["O", "8f", 0.1279, 0.1989, 0.6537], ["O", "8f", 0.1616, 0.1804, 0.8421], ["O", "8f", 0.1659, 0.4224, 0.3547], ["O", "8f", 0.1667, 0.1669, 0.0285], ["O", "8f", 0.1757, 0.4212, 0.5322], ["O", "8f", 0.1843, 0.1219, 0.2472]], "relaxed_in": "r²SCAN", "starting_structure": "a calculated one from the Materials Project"}, "values": {"sites": {"Sb1": {"isomer_shift_mm_per_s": 8.33, "quadrupole_coupling_mm_per_s": 5.3, "Vzz_1e21_V_per_m2": -12.1, "asymmetry": 0.27, "Vzz_axis": "at 17° to its shortest bond (to O)"}, "Sb2": {"isomer_shift_mm_per_s": 8.65, "quadrupole_coupling_mm_per_s": -7.94, "Vzz_1e21_V_per_m2": 18.1, "asymmetry": 0.26, "Vzz_axis": "towards a neighbouring O"}}, "mean_isomer_shift_mm_per_s": 8.49}, "ground_state": {"method": "r²SCAN", "program": "dft", "energy_above_hull_meV_per_atom": 0, "magnetic_order": "none"}, "notes_on_the_results": {"notes": ["By Löwdin's projections, Sb1's valence shell holds 0.97 s and 1.72 p electrons, of which the p orbital along the axis of Vzz holds 0.58 electrons, and the two across it 0.57 each on average; Sb2's valence shell holds 0.96 s and 1.73 p electrons, of which the p orbital along the axis of Vzz holds 0.57 electrons, and the two across it 0.58 each on average. These counts move charge from anions to cations, so they compare only between sites with like neighbours, and to about 0.03 electron. In our tests an imbalance of under 0.2 electron followed the gradient poorly. In a few test crystals an s electron was worth about −19 mm/s of shift, and a p electron +1."]}, "run_times": {"this_property": ["r²SCAN single point with electric field gradients (48 atoms, 72 k-points): 25 s on 16 vCPUs (AMD EPYC).", "r²SCAN single point (48 atoms, 72 k-points): 39 s on 16 vCPUs (AMD EPYC).", "Together these used 17 vCPU-minutes."]}}